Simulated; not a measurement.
{"formula": "Li5Ce3S8", "space_group": "R-3m", "property": "a calculation that gave no result", "of": {"calculation": "magnetocrystalline anisotropy", "settings": {"functional": "r2SCAN", "self-consistent": false}}, "method": {"name": "magnetocrystalline anisotropy, for the crystal as relaxed in r²SCAN", "program": "dft"}, "notes": ["The remaining notes are on the crystal's structure and ground state.", "r²SCAN leaves the 4f electron of trivalent Ce at the Fermi level, which can make an insulator a metal. A partly filled 4f shell has several states in r²SCAN, and a calculation can end in one that is up to 0.1 eV per atom above the lowest.", "r²SCAN can give a metal moments that are too large, or that the real one lacks, and can choose the wrong order."], "caution": "The crystal's structure or ground state is in some doubt; see the notes after the results.", "structure": {"cell": {"a": 7.926, "c": 18.348}, "sites": [["Li", "3a", 0, 0, 0], ["Li", "3b", 0, 0, 0.5], ["Li", "9d", 0.5, 0, 0.5], ["Ce", "9e", 0.5, 0, 0], ["S", "6c", 0, 0, 0.2463], ["S", "18h", 0.1647, 0.8353, 0.5842]], "relaxed_in": "r²SCAN", "starting_structure": "a calculated one from the Alexandria database"}, "ground_state": {"method": "r²SCAN", "program": "dft", "energy_above_hull_meV_per_atom": 39, "magnetic_order": "ferromagnetic", "kind_of_order_is_decided_in_this_method": false}, "notes_on_the_results": {"notes": ["The anisotropy is not settled, since the spins' response to spin–orbit coupling could not be solved.", "The remaining notes are on the crystal's structure and ground state.", "The magnetic order is undecided, since the lowest states are too close to rank with confidence."]}, "run_times": {"this_calculation": ["r²SCAN single point with force-theorem magnetic anisotropy, stopped by an error (16 atoms, 5×5×5 k-mesh, spin-polarised): 1.8 min on 16 vCPUs (Intel Xeon)."]}}